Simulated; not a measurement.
{"formula": "LiSr4Si4N8F", "space_group": "P4nc", "property": "Raman spectrum", "method": {"name": "harmonic modes at Γ, from force constants, Born charges and Raman tensors by perturbation theory in r²SCAN, with Placzek's formula for a powder's areas at 532 nm and 300 K, off resonance", "program": "The DFT code, with our own scripts for the modes, their symmetries and their areas", "known_error": "In our tests on 40 insulators, half of 110 measured Raman lines were met within 1.4%, and nine in ten within 7%; the line of largest area was the one that is measured strongest in 8 of 10 crystals (whose spectra we took from memory), and no efficiency was set against a measured one."}, "notes": ["Strongest means of largest area. Widths aren't calculated, and a narrow line may stand taller.", "Only a few kinds of bond are examined in naming a mode's motion, so it may also stretch others.", "Polar modes are given at their transverse frequencies, with only the Raman area that is scattered within about 15 cm⁻¹ of those. Their longitudinal and oblique waves scatter at other frequencies, and are left out of the lines, the total and the shares.", "Stability away from Γ wasn't calculated.", "The remaining notes are on the crystal's structure and ground state.", "The gap in r²SCAN is typically 20 to 30% too narrow, by our tests."], "caution": "Some of these results are doubtful; see the notes after them.", "structure": {"cell": {"a": 9.319, "c": 5.5}, "sites": [["Li", "2a", 0, 0, -0.0009], ["Sr", "8c", 0.0561, 0.2667, 0.4102], ["Si", "8c", 0.1196, 0.7702, 0.9077], ["N", "8c", 0.0644, 0.2085, 0.9142], ["N", "8c", 0.1729, 0.675, 0.6568], ["F", "2a", 0, 0, 0.371]], "relaxed_in": "r²SCAN", "starting_structure": "a calculated one from the Materials Cloud three-dimensional crystals database, as copied in the data set Massive Atomic Diversity"}, "values": {"lines_allowed_by_symmetry": 64, "strongest_line_cm-1": 235, "strongest_line_percent_of_area": 11, "strongest_line_efficiency_1e-9_per_cm_per_sr": 20, "total_efficiency_1e-9_per_cm_per_sr": 180, "lines": [{"frequency_cm-1": 77, "symmetry": "B2", "area_percent_of_strongest": 3, "kinetic_energy_and_motion": "Sr 90%"}, {"frequency_cm-1": 88, "symmetry": "B1", "area_percent_of_strongest": 4, "kinetic_energy_and_motion": "Sr 96%"}, {"frequency_cm-1": 93, "symmetry": "E", "area_percent_of_strongest": 7, "kinetic_energy_and_motion": "Sr 81%"}, {"frequency_cm-1": 100, "symmetry": "E", "area_percent_of_strongest": 16, "kinetic_energy_and_motion": "Sr 87%"}, {"frequency_cm-1": 108, "symmetry": "A1", "area_percent_of_strongest": 57, "kinetic_energy_and_motion": "Sr 61%, Si 19%, N 19%"}, {"frequency_cm-1": 111, "symmetry": "E", "area_percent_of_strongest": 9, "kinetic_energy_and_motion": "Sr 88%"}, {"frequency_cm-1": 124, "symmetry": "B2", "area_percent_of_strongest": 85, "kinetic_energy_and_motion": "Sr 98%"}, {"frequency_cm-1": 129, "symmetry": "E", "area_percent_of_strongest": "<1", "kinetic_energy_and_motion": "Sr 81%"}, {"frequency_cm-1": 143, "symmetry": "B1", "area_percent_of_strongest": "<1", "kinetic_energy_and_motion": "Sr 99%"}, {"frequency_cm-1": 146, "symmetry": "B1", "area_percent_of_strongest": 4, "kinetic_energy_and_motion": "Sr 84%"}, {"frequency_cm-1": 154, "symmetry": "A1", "area_percent_of_strongest": 23, "kinetic_energy_and_motion": "Sr 55%, N 24%"}, {"frequency_cm-1": 165, "symmetry": "E", "area_percent_of_strongest": 24, "kinetic_energy_and_motion": "N 68%, Sr 24%"}, {"frequency_cm-1": 165, "symmetry": "A1", "area_percent_of_strongest": 18, "kinetic_energy_and_motion": "Sr 63%, N 19%"}, {"frequency_cm-1": 167, "symmetry": "E", "area_percent_of_strongest": 1, "kinetic_energy_and_motion": "Sr 87%"}, {"frequency_cm-1": 173, "symmetry": "B2", "area_percent_of_strongest": 12, "kinetic_energy_and_motion": "Sr 82%, N 15%"}, {"frequency_cm-1": 173, "symmetry": "B1", "area_percent_of_strongest": 6, "kinetic_energy_and_motion": "N 94%"}, {"frequency_cm-1": 200, "symmetry": "A1", "area_percent_of_strongest": 12, "kinetic_energy_and_motion": "N 39%, Sr 35%, Si 19%"}, {"frequency_cm-1": 210, "symmetry": "E", "area_percent_of_strongest": 4, "kinetic_energy_and_motion": "Sr 56%, N 26%, Si 17%"}, {"frequency_cm-1": 214, "symmetry": "A1", "area_percent_of_strongest": 3, "kinetic_energy_and_motion": "F 68%"}, {"frequency_cm-1": 235, "symmetry": "E", "area_percent_of_strongest": 100, "kinetic_energy_and_motion": "N 61%, Si 20%, Sr 16%"}, {"frequency_cm-1": 236, "symmetry": "A1", "area_percent_of_strongest": 10, "kinetic_energy_and_motion": "N 52%, Li 16%, Sr 16%"}, {"frequency_cm-1": 246, "symmetry": "B2", "area_percent_of_strongest": 9, "kinetic_energy_and_motion": "N 67%, Si 22%"}, {"frequency_cm-1": 254, "symmetry": "E", "area_percent_of_strongest": 5, "kinetic_energy_and_motion": "F 89%"}, {"frequency_cm-1": 258, "symmetry": "E", "area_percent_of_strongest": 3, "kinetic_energy_and_motion": "F 85%"}, {"frequency_cm-1": 264, "symmetry": "B2", "area_percent_of_strongest": 43, "kinetic_energy_and_motion": "N 76%"}, {"frequency_cm-1": 267, "symmetry": "B1", "area_percent_of_strongest": 91, "kinetic_energy_and_motion": "N 76%, Si 21%"}, {"frequency_cm-1": 285, "symmetry": "A1", "area_percent_of_strongest": 71, "kinetic_energy_and_motion": "Li 62%, N 29%"}, {"frequency_cm-1": 303, "symmetry": "B1", "area_percent_of_strongest": 2, "kinetic_energy_and_motion": "N 49%, Si 39%"}, {"frequency_cm-1": 311, "symmetry": "E", "area_percent_of_strongest": 6, "kinetic_energy_and_motion": "N 63%, Si 24%"}, {"frequency_cm-1": 317, "symmetry": "E", "area_percent_of_strongest": 11, "kinetic_energy_and_motion": "N 84%"}, {"frequency_cm-1": 320, "symmetry": "B2", "area_percent_of_strongest": 7, "kinetic_energy_and_motion": "N 97%"}, {"frequency_cm-1": 350, "symmetry": "B2", "area_percent_of_strongest": 8, "kinetic_energy_and_motion": "N 60%, Si 37%"}, {"frequency_cm-1": 368, "symmetry": "E", "area_percent_of_strongest": 3, "kinetic_energy_and_motion": "N 74%, Si 22%"}, {"frequency_cm-1": 385, "symmetry": "E", "area_percent_of_strongest": 5, "kinetic_energy_and_motion": "N 90%"}, {"frequency_cm-1": 413, "symmetry": "B2", "area_percent_of_strongest": "<1", "kinetic_energy_and_motion": "Si 51%, N 49%"}, {"frequency_cm-1": 415, "symmetry": "B1", "area_percent_of_strongest": "<1", "kinetic_energy_and_motion": "N 98%"}, {"frequency_cm-1": 420, "symmetry": "E", "area_percent_of_strongest": "<1", "kinetic_energy_and_motion": "N 69%, Si 26%"}, {"frequency_cm-1": 452, "symmetry": "E", "area_percent_of_strongest": 7, "kinetic_energy_and_motion": "N 66%, Si 31%"}, {"frequency_cm-1": 474, "symmetry": "A1", "area_percent_of_strongest": 31, "kinetic_energy_and_motion": "N 54%, Si 46%"}, {"frequency_cm-1": 476, "symmetry": "E", "area_percent_of_strongest": 3, "kinetic_energy_and_motion": "N 58%, Li 22%, Si 20%"}, {"frequency_cm-1": 484, "symmetry": "A1", "area_percent_of_strongest": "<1", "kinetic_energy_and_motion": "N 65%, Si 30%"}, {"frequency_cm-1": 491, "symmetry": "B1", "area_percent_of_strongest": 4, "kinetic_energy_and_motion": "N 72%, Si 28%"}, {"frequency_cm-1": 501, "symmetry": "E", "area_percent_of_strongest": "<1", "kinetic_energy_and_motion": "Li 66%, Si 23%"}, {"frequency_cm-1": 506, "symmetry": "A1", "area_percent_of_strongest": "<1", "kinetic_energy_and_motion": "N 86%"}, {"frequency_cm-1": 527, "symmetry": "E", "area_percent_of_strongest": "<1", "kinetic_energy_and_motion": "N 48%, Si 42%"}, {"frequency_cm-1": 535, "symmetry": "E", "area_percent_of_strongest": "<1", "kinetic_energy_and_motion": "Li 38%, N 35%, Si 26%"}, {"frequency_cm-1": 547, "symmetry": "B2", "area_percent_of_strongest": "<1", "kinetic_energy_and_motion": "Si 76%, N 23%"}, {"frequency_cm-1": 639, "symmetry": "E", "area_percent_of_strongest": 61, "kinetic_energy_and_motion": "Si 81%, N 15%"}, {"frequency_cm-1": 640, "symmetry": "B1", "area_percent_of_strongest": 6, "kinetic_energy_and_motion": "Si 84%, N 16%"}, {"frequency_cm-1": 650, "symmetry": "B1", "area_percent_of_strongest": "<1", "kinetic_energy_and_motion": "Si 98%"}, {"frequency_cm-1": 661, "symmetry": "E", "area_percent_of_strongest": 35, "kinetic_energy_and_motion": "Si 60%, Li 22%, N 18%"}, {"frequency_cm-1": 674, "symmetry": "A1", "area_percent_of_strongest": 53, "kinetic_energy_and_motion": "Si 82%, N 17%"}, {"frequency_cm-1": 689, "symmetry": "E", "area_percent_of_strongest": "<1", "kinetic_energy_and_motion": "Si 69%, Li 21%"}, {"frequency_cm-1": 695, "symmetry": "B2", "area_percent_of_strongest": 2, "kinetic_energy_and_motion": "Si 63%, N 37%"}, {"frequency_cm-1": 942, "symmetry": "A1", "area_percent_of_strongest": 13, "kinetic_energy_and_motion": "N 84%, Si 16%; stretches Si–N"}, {"frequency_cm-1": 949, "symmetry": "B1", "area_percent_of_strongest": "<1", "kinetic_energy_and_motion": "N 82%, Si 18%; stretches Si–N"}, {"frequency_cm-1": 950, "symmetry": "E", "area_percent_of_strongest": "<1", "kinetic_energy_and_motion": "N 82%, Si 18%; stretches Si–N"}, {"frequency_cm-1": 976, "symmetry": "E", "area_percent_of_strongest": 3, "kinetic_energy_and_motion": "N 82%, Si 18%; stretches Si–N"}, {"frequency_cm-1": 976, "symmetry": "A1", "area_percent_of_strongest": "<1", "kinetic_energy_and_motion": "N 81%, Si 19%; stretches Si–N"}, {"frequency_cm-1": 976, "symmetry": "B2", "area_percent_of_strongest": "<1", "kinetic_energy_and_motion": "N 82%, Si 18%; stretches Si–N"}, {"frequency_cm-1": 1045, "symmetry": "E", "area_percent_of_strongest": "<1", "kinetic_energy_and_motion": "N 83%, Si 16%; stretches Si–N"}, {"frequency_cm-1": 1061, "symmetry": "B2", "area_percent_of_strongest": 5, "kinetic_energy_and_motion": "N 85%; stretches Si–N"}, {"frequency_cm-1": 1084, "symmetry": "B1", "area_percent_of_strongest": 4, "kinetic_energy_and_motion": "N 98%; stretches Si–N"}, {"frequency_cm-1": 1109, "symmetry": "E", "area_percent_of_strongest": "<1", "kinetic_energy_and_motion": "N 90%; stretches Si–N"}], "optical_modes_by_where_symmetry_allows_them": {"Raman": "12B1 + 12B2", "Raman and infrared": "13A1 + 27E", "neither Raman nor infrared": "14A2"}, "mean_electronic_permittivity": 4.21}, "ground_state": {"method": "r²SCAN", "program": "dft", "energy_above_hull_meV_per_atom": 0, "magnetic_order": "none"}, "notes_on_the_results": {"notes": ["The line at 267 cm⁻¹ is 91% as strong as the strongest, so a small error could make them change places.", "For the three strongest lines, the sites with at least 15% of the kinetic energy are: N2 (58%), Si (20%) and Sr (16%) in the E line at 235 cm⁻¹; N1 (67%) and Si (21%) in the B1 line at 267 cm⁻¹; Sr (98%) in the B2 line at 124 cm⁻¹. An element's sites are numbered in the structure's order.", "With a least direct gap of only 2.74 eV in r²SCAN, the Raman strengths are rough, and in our test a gap of 1.2 eV gave ZnO the wrong strongest line. They grow fast as a gap narrows, so any error in the gap shows in them, and a laser of 2.33 eV that is near the real gap, or above it, gives other strengths, by resonance."]}, "run_times": {"this_property": ["r²SCAN DFPT Γ-point phonons, permittivity and Born charges with their ground state (36 atoms, 45 k-points, further k-points of its own for the field's response): 2.8 min on 16 vCPUs (Intel Xeon).", "r²SCAN DFPT Raman tensors and χ⁽²⁾ with their ground state (36 atoms, 36 k-points, further k-points of its own for the field's response): 3.1 min on 16 vCPUs (AMD EPYC).", "Together these used 94 vCPU-minutes."]}}